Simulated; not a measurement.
{"formula": "CoFeV4O12", "space_group": "P1", "property": "band gap and magnetic moments under pressure", "method": {"name": "r²SCAN+U (U = 2.3 eV on Co, 2.5 eV on Fe and 1 eV on V), from cells of slightly less and more volume with the shape and atoms relaxed, at 0 K", "program": "dft", "known_error": "In our tests of r²SCAN on nine mostly stiff crystals without moments, the gap's dE/d ln V was on average 1.0 eV from the measured one and its dE/dP 7 meV per GPa, though a soft crystal's error per GPa can be many times that, and those tests say nothing of a magnet's slopes."}, "notes": ["The remaining notes are on the crystal's structure and ground state.", "In our tests on oxides, the gap in r²SCAN with a U missed measured ones by 0.5 eV on average, and was about as often too wide as too narrow.", "r²SCAN+U can choose the wrong magnetic order, or give one to a crystal that really has none.", "With a U, an order of the d orbitals can distort a crystal far more than it really does."], "caution": "The crystal's structure or ground state is in some doubt; see the notes after the results.", "values": {"gap_slope_with_pressure_meV_per_GPa": -32.2, "gap_slope_with_log_volume_eV": 2.0, "least_direct_gap_slope_with_log_volume_eV": 1.59, "log_moment_slope_with_log_volume": -0.02, "hydrostatic_bulk_modulus_GPa": 62.1}, "structure": {"cell": {"a": 5.796, "b": 6.7, "c": 6.727, "alpha": 84.06, "beta": 74.82, "gamma": 74.68}, "sites": [["Co", "1a", 0, 0, 0], ["Fe", "1a", 0.5003, 0.83, 0.1713], ["V", "1a", 0.0098, 0.5256, 0.8788], ["V", "1a", 0.4928, 0.3009, 0.2959], ["V", "1a", 0.5076, 0.708, 0.6994], ["V", "1a", 0.992, 0.1189, 0.4756], ["O", "1a", 0.0297, 0.2962, 0.9973], ["O", "1a", 0.1027, 0.951, 0.2836], ["O", "1a", 0.1973, 0.2813, 0.4395], ["O", "1a", 0.3052, 0.5446, 0.7326], ["O", "1a", 0.3907, 0.8798, 0.8894], ["O", "1a", 0.4723, 0.5317, 0.1805], ["O", "1a", 0.5294, 0.8239, 0.4699], ["O", "1a", 0.6106, 0.1106, 0.1239], ["O", "1a", 0.6951, 0.266, 0.459], ["O", "1a", 0.8032, 0.5608, 0.7187], ["O", "1a", 0.8967, 0.7175, 0.0474], ["O", "1a", 0.9759, 0.9993, 0.7034]], "relaxed_in": "r²SCAN+U (U = 2.3 eV on Co, 2.5 eV on Fe and 1 eV on V)", "starting_structure": "a calculated one from the Materials Project"}, "ground_state": {"method": "r²SCAN+U", "program": "dft", "energy_above_hull_meV_per_atom": 12, "band_gap_eV": 1.25, "magnetic_order": "ferromagnetic", "kind_of_order_is_decided_in_this_method": false}, "notes_on_the_results": {"notes": ["With 2% less and more volume (steps of 0.02 in ln V), and the shape and atoms relaxed, in the same magnetic order, the pressure changes by +1.29 and −1.19 GPa, which is a bulk modulus of 62.1 GPa. Each 1% of volume changes a by 0.25%, b by 0.30% and c by 0.40%, and the angles too.", "The r²SCAN+U gap changes by −37 meV when squeezed and by +43 meV when stretched, so dE/d ln V is 2.00 eV and dE/dP is −32.2 meV per GPa.", "The least direct gap changes by −29 meV when squeezed and by +35 meV when stretched, so its dE/d ln V is 1.59 eV and its dE/dP is −25.5 meV per GPa.", "The integral of the spin density's size, which is 0.40 μB per atom, changes by +0.03% when squeezed and by −0.03% when stretched, so d ln m/d ln V is −0.02. The net moment doesn't change.", "The remaining notes are on the crystal's structure and ground state.", "The crystal's structure is within 0.1 Å of space group C2.", "The crystal's relaxation began in space group C2 with 18 atoms in the primitive cell, and didn't keep that symmetry.", "The magnetic order is undecided, since the lowest states are too close to rank with confidence.", "The gap depends on the order: in r²SCAN+U and on the same k-points, another state, with opposed spins and no net moment, has a gap that is 0.05 eV wider."]}, "run_times": {"this_property": ["r²SCAN+U relaxation in a fixed cell, 9 runs (18 atoms, 175 k-points, spin-polarised): from 74 s (1 step) to 5.7 min (7 steps) on 16 vCPUs (AMD EPYC), summing to 37 min.", "r²SCAN+U single point with band energies, 3 runs (18 atoms, 175 k-points, bands at 74 k-points, spin-polarised): 59 to 87 s each on 16 vCPUs (AMD EPYC), summing to 3.8 min.", "Together these used 11 vCPU-hours."]}}